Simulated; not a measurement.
{"series": "Zr(cyclo[C(CH2)CHCHCHCH])(MeCp)* (MeCp is methylcyclopentadienyl, C6H7), on the clean faces of conductors", "what_changes": "the face", "about": "These values are gathered from the members' own records, and the series may have further members that aren't given here. A pair of members is compared in the methods that have both. The methods disagree on it if two put it in opposite orders, each by more than any stated margin, and it's otherwise too close to tell if one is within that margin. Signs are counted likewise. A percentage is null where the mean size is within the margin. Agreement between methods doesn't show that they're right.", "quantities": [{"quantity": "the energy of Zr(solid) + 12 CH4(g) → Zr(cyclo[C(CH2)CHCHCHCH])(MeCp)* + 17.5 H2(g), in eV", "methods_and_checks": ["Plane-wave PAW DFT. rev-vdW-DF2 made the structures and vibrations, from starts that learned potentials proposed, and r²SCAN+rVV10, optB88-vdW and RPBE are single points on those structures. optB88-vdW is close kin to rev-vdW-DF2, so their agreement shows little, and RPBE has no dispersion, so it binds large fragments too weakly. A star marks what is adsorbed. Each fragment is alone in its cell on a clean face, where a film that grows is crowded and rough. Energies are electronic, with no zero-point energy unless they say so. Against 9 binding energies of H, O and small molecules on Ru, Rh and Ir, derived from measurements, the mean absolute error was 0.33 eV (29% of the mean size) in rev-vdW-DF2, 0.49 (43%) in r²SCAN+rVV10, 0.33 (29%) in optB88-vdW and 0.29 (25%) in RPBE. In rev-vdW-DF2, all of them were too strong. RPBE's error is mostly that of NH₃ and two alkanes, which it binds too weakly or not at all. In rev-vdW-DF2, 7 differences between them of over 0.2 eV (0.61 on average) were 25% off, and 100% had the right sign. So rev-vdW-DF2 missed our pass mark (0.2 eV and 25%, with differences under 50% off and 85% right in sign). Trends between faces are barely tested. No measured case had a halogen, a precursor or a large ligand, or was on Mo or a compound. In all 26 whole reactions that were checked against tabulated enthalpies (of metal halides, carbonyls and RuO₄), all four methods put the way from the gaseous precursor to the film too far uphill, by a mean 1.6 to 1.9 eV a molecule (47% to 57% of the mean size). Their spread doesn't show this error, and how it's shared among the steps is unknown."], "members": [{"member": "D0₂₃-ZrAl₃(110)", "rev-vdW-DF2": 10.32, "r²SCAN+rVV10": 11.76, "optB88-vdW": 10.21, "RPBE": 13.54}, {"member": "ZrSi₂(021)", "rev-vdW-DF2": 9.1, "r²SCAN+rVV10": 10.35, "optB88-vdW": 9.0, "RPBE": 12.51}], "agreement": {"margin": 0.05, "all methods but RPBE": {"on_each_member's_sign": {"agree": 2, "disagree": 0}, "on_each_pair's_order": {"agree": 1, "disagree": 0}}, "all methods": {"on_each_member's_sign": {"agree": 2, "disagree": 0}, "on_each_pair's_order": {"agree": 1, "disagree": 0}}, "r²SCAN+rVV10 against rev-vdW-DF2": {"on_each_member's_sign": {"agree": 2, "disagree": 0}, "on_each_pair's_order": {"agree": 1, "disagree": 0}, "mean_difference": 1.34, "mean_absolute_difference_as_percent_of_the_mean_size": 13.9, "mean_absolute_difference_in_changes_between_members_as_percent_of_their_mean_size": 15.6}, "optB88-vdW against rev-vdW-DF2": {"on_each_member's_sign": {"agree": 2, "disagree": 0}, "on_each_pair's_order": {"agree": 1, "disagree": 0}, "mean_difference": -0.105, "mean_absolute_difference_as_percent_of_the_mean_size": 1.1, "mean_absolute_difference_in_changes_between_members_as_percent_of_their_mean_size": 0.8}, "RPBE against rev-vdW-DF2": {"on_each_member's_sign": {"agree": 2, "disagree": 0}, "on_each_pair's_order": {"agree": 1, "disagree": 0}, "mean_difference": 3.31, "mean_absolute_difference_as_percent_of_the_mean_size": 34.1, "mean_absolute_difference_in_changes_between_members_as_percent_of_their_mean_size": 15.6}}}]}